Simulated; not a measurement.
{"material": "amorphous Ni₅₇Zn₄₃", "family": "amorphous metals", "design": {"base": "Ni", "second": "Zn", "second_percent": 43, "third": null, "third_percent": 0, "fourth": null, "fourth_percent": 0}, "nominal_atomic_percent": {"Ni": 57.0, "Zn": 43.0}, "method": "The learned potential PET-MAD-S 1.6 cooled 6 melts of about 100 atoms (starting temperature 1300 to 1400 K) at 31 to 96 K/ps, with its pressure corrected to DFT's, to 45% of their starting temperature, and then to 300 K in a few ps. r²SCAN then relaxed each glass's atoms and volume at 0 K. So fast a quench leaves more disorder than a real glass has, and the composition may really crystallise or unmix. VASP then calculated the cells in r²SCAN at one k-point, without spin. A cell counts as relaxed if no force is over 0.15 eV/Å. For the moduli, our DFT code relaxed the atoms of each cell further, to a tolerance of 0.01 eV/Å, in r²SCAN at one k-point, at VASP's volume and with spin treated as in VASP. In the cells that gave moduli, atoms moved by up to 1.18 Å, so some of the moduli are of a slightly different structure from the other values'. Our DFT code then relaxed the atoms again under each of six strains, at ±1%. A cell gives no moduli if an atom then moves by over 0.15 Å. The cells that stay elastic may be stiffer than the others. A standard error from two or three cells can be far too small. One k-point is coarse for a metal, so a finer mesh could move the moduli either way. The moduli are Voigt's averages, an upper bound. Neighbours are counted within the mean of their solid-angle shells, and their means are over the atoms. The mean bond length averages each kind of bond's median. The formation energy is from the elements' crystals and molecules, whose runs had their own cutoff and k-meshes, with no correction.", "check_against_measurements": {"summary": "Against measurements on amorphous metals, this method's mean error, and its root-mean-square error in a change, were: density 3% high and 9% (31 cases); Young's modulus 9% low and 17% (58 cases, and 2 with no value). Over amorphous materials of all sorts, they were 1% high and 2% for 50 bond lengths, and 1% high and 13% for 53 coordination numbers. No formation energy or thermal conductivity was compared. Magnetisations were compared almost only for alloys rich in Fe, Co and Ni. The spins start parallel, so a dilute alloy can keep a moment here and really be no ferromagnet, as Co₄₅Y₅₅ did, with 0.12 T. Moduli for which DFT relaxed the atoms under strain, as here, weren't compared with measurements. In those that were, a learned potential proposed how the atoms shift, which relaxes them less fully, and so gives stiffer values. So this record's method is probably further below measured moduli, on average, than that comparison shows.", "properties": {"density": {"bar": "missed, with an error in a change of 9%, against a bar of 5.5% and 80% for predicting no change", "least_change_taken_as_resolved": "10%"}, "Young's modulus": {"bar": "unchecked", "least_change_taken_as_resolved": "22%"}}}, "caution": "Some of these results are doubtful; see the notes after them.", "density_g_per_cm3": {"mean": 8.622, "standard_error": 0.016, "cells": 5}, "youngs_modulus_gpa": {"mean": 101.461, "standard_error": 3.768, "cells": 3}, "mean_coordination": {"mean": 12.076, "standard_error": 0.048, "cells": 5}, "mean_bond_length_angstrom": {"mean": 2.537, "standard_error": 0.003, "cells": 5}, "formation_energy_ev_per_atom": {"mean": -0.058, "standard_error": 0.002, "cells": 5}, "reuss_lower_bound_on_youngs_modulus_gpa": 91.521, "neighbours": {"Ni": {"Ni": {"number": 6.323, "median_distance_angstrom": 2.501}, "Zn": {"number": 5.621, "median_distance_angstrom": 2.507}}, "Zn": {"Ni": {"number": 7.451, "median_distance_angstrom": 2.507}, "Zn": {"number": 4.8, "median_distance_angstrom": 2.691}}}, "notes_on_the_results": {"remarks": ["5 of the 6 melts showed Bragg peaks at first, and ended amorphous only when cooled again, faster.", "1 of the 6 melts ended with crystallites or stacked layers, and is left out.", "Cell 3 gave no elastic constants. An atom moved by over 0.15 Å under a strain of 1%, which doesn't count as elastic.", "Cell 6 gave no elastic constants. An atom moved by over 0.15 Å under a strain of 1%, which doesn't count as elastic."]}, "run_times": ["tight r²SCAN relaxation in our DFT code, 5 runs (100 atoms): 23 to 119 s each on 16 vCPUs (AMD EPYC, Intel Xeon).", "r²SCAN relaxations in our DFT code at a strain of each sign, 22 runs (100 atoms): 36 to 149 s each on 16 vCPUs (AMD EPYC, Intel Xeon)."]}